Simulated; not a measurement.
{"reaction": "ScCl2(NCO) → ScCl2 + NCO", "what": "Loss of NCO from dichloro(isocyanato)scandium as a radical, in the gas", "ligands": {"NCO": "isocyanato"}, "about": "Each species is calculated as one uncharged molecule in vacuum, in its lowest form found, whatever its form in a real solid, liquid or vapour. Molecules are chosen to fill series, and some have never been made.", "series": ["Loss of NCO from MCl2(NCO) as a radical, in the gas", "Loss of X from ScCl2X as a radical, in the gas", "Loss of NCO from Sc(NCO)Z2 as a radical, in the gas"], "method": {"program": "The DFT code, in Gaussian basis sets, with all electrons and scalar relativity (X2C).", "structures": "Shapes, conformers and spins were searched with the learned potential OrbMol-v2. The lowest few of each spin were then relaxed in PBE0-D3(BJ), which also gave the harmonic vibrations. That used x2c-TZVPPall on C and H, and the energies' basis on other atoms.", "energies": "Single points on those structures, each with a search for lower electronic states, in x2c-TZVPPall (quadruple zeta from K on) with added diffuse functions, and with no counterpoise correction. Open shells are unrestricted, and so is a singlet where that lowers it. Each species has the spin that is lowest in ωB97M-V, which is the main method. ωB97M(2) is a double hybrid. Its second-order term can fail badly for a partly filled d shell, above all in the first row.", "CCSD(T)": "On restricted Hartree–Fock orbitals, in x2c-TZVPPall, plus MP2's change on going to x2c-QZVPPall with added diffuse functions. Hf to Hg instead have cc-pwCVTZ-PP and cc-pwCVQZ-PP, with core potentials. The valence is correlated, with any shells just under it, and the rest is frozen. It isn't extrapolated to a complete basis.", "thermal_terms": "An ideal gas at 1 bar, of rigid rotors with PBE0-D3(BJ)'s unscaled harmonic vibrations. The entropy of modes under about 100 cm⁻¹ is damped by Grimme's formula. Only one conformer counts, so entropies and free energies of floppy molecules are rough. All the methods share these terms, and the spin–orbit shift.", "charges_and_bond_orders": "Intrinsic charges and spin populations come from the DFT code's own form of intrinsic atomic orbitals, and bond orders are Wiberg–Mayer indices in similar orbitals.", "spin_orbit_coupling": "Only degenerate radicals' first-order lowering is counted, from their PBE0 orbitals, or for a free atom from the DFT code's built-in PBE atom."}, "check_against_measurements": "This reaction counts as unchecked, as the check had too few cases like it. On 30 measured transition metals' bond enthalpies (nearly all to F, Cl or methyl, and none of them to Zr or Hf), ωB97M-V is off by a mean of 18 kJ/mol (4.8%), and passes the marks that were set beforehand.", "check_of_the_search": "Of 139 random reactions that were searched again, with 2.5 times the effort and other random starts, 0 of 263 species and 2 of 32 saddles came out over 4 kJ/mol lower. The largest fall in a barrier was 41 kJ/mol (13%). The reaction enthalpies moved by a mean of 0.1 kJ/mol (0.04%). That leaves out 1 whose repeat hadn't ended.", "products_less_reactants": {"enthalpy_at_298_K_kJ_per_mol": {"ωB97M-V": 491.2, "PBE0-D3(BJ)": 495.3, "r²SCAN-D4": 496.0, "ωB97M(2)": 504.0, "CCSD(T)": 511.6}, "agreement": "The 5 values agree on its sign. They span 20 kJ/mol, or 4% of ωB97M-V's.", "its_parts_kJ_per_mol": {"ωB97M-V electronic energy": 499.9, "spin–orbit shift": -0.5, "PBE0-D3(BJ) zero-point energy": -9.1, "heating to 298 K": 0.9}, "PBE0-D3(BJ)_entropy_at_298_K_J_per_mol_K": 157, "ωB97M-V_Gibbs_energy_at_1_bar_kJ_per_mol": {"298 K": 445, "500 K": 411, "700 K": 378}, "D3(BJ)_dispersion's_part_of_PBE0's_value_kJ_per_mol": 6.3}, "the_broken_bond_in_PBE0-D3(BJ)": {"ligand": "NCO", "distances_Å": {"Sc–N": 1.963}, "bond_order": 0.79, "relaxed_force_constant_N_per_m": 289, "ligand's_intrinsic_charge_e": -0.48, "ligand's_Bader_charge_e": -0.69, "electronic_energy_to_part_the_unrelaxed_fragments_kJ_per_mol": 507, "their_relaxation_afterwards_kJ_per_mol": {"the rest": -2, "the ligand": -2}}, "ceilings_on_the_rate": {"method": "A rough ceiling, as no path was searched: the equilibrium constant, times the rate at which the two products would rejoin if every collision of hard spheres 5 Å across did so, and at most kT/h. A barrier to rejoining, a change of spin or the need to line up makes the real rate lower, perhaps by powers of ten. It's the forward rate alone, in the high-pressure limit, so a small molecule at a reactor's pressure can be far slower, and a surface far faster. The rates aren't checked against measurements, and an error of 10 kJ/mol changes one 8-fold at 300 °C. The methods share their entropies, whose error can be tenfold too, and isn't in the spread.", "200 °C": {"log10_of_the_rate_per_s": {"ωB97M-V": -36.0, "PBE0-D3(BJ)": -36.5, "r²SCAN-D4": -36.6, "ωB97M(2)": -37.4, "CCSD(T)": -38.3}, "spread_across_methods_in_powers_of_ten": 2.2, "in_ωB97M-V": {"set_by": "the products' parting", "ΔH_kJ_per_mol": 490, "log10_of_the_prefactor_of_exp(−ΔH/RT)_per_s": 18.0}}, "300 °C": {"log10_of_the_rate_per_s": {"ωB97M-V": -26.6, "PBE0-D3(BJ)": -26.9, "r²SCAN-D4": -27.0, "ωB97M(2)": -27.7, "CCSD(T)": -28.4}, "spread_across_methods_in_powers_of_ten": 1.9, "in_ωB97M-V": {"set_by": "the products' parting", "ΔH_kJ_per_mol": 489, "log10_of_the_prefactor_of_exp(−ΔH/RT)_per_s": 18.0}}, "400 °C": {"log10_of_the_rate_per_s": {"ωB97M-V": -19.9, "PBE0-D3(BJ)": -20.2, "r²SCAN-D4": -20.3, "ωB97M(2)": -20.9, "CCSD(T)": -21.5}, "spread_across_methods_in_powers_of_ten": 1.6, "in_ωB97M-V": {"set_by": "the products' parting", "ΔH_kJ_per_mol": 488, "log10_of_the_prefactor_of_exp(−ΔH/RT)_per_s": 18.0}}}, "species": [{"species": "ScCl2(NCO)", "name": "dichloro(isocyanato)scandium", "formula": "CCl2NOSc", "spin": "singlet", "starts_relaxed": {"by the learned potential": 24, "by DFT, until clearly higher": 3}, "in_PBE0-D3(BJ)": {"bonds_to_the_centre": [{"ligand": "Cl", "count": 2, "distances_Å": {"Sc–Cl": 2.277}, "bond_order": 0.92, "relaxed_force_constant_N_per_m": 216, "ligand's_intrinsic_charge_e": -0.45}, {"ligand": "NCO", "count": 1, "distances_Å": {"Sc–N": 1.963}, "bond_order": 0.79, "relaxed_force_constant_N_per_m": 289, "ligand's_intrinsic_charge_e": -0.48}], "angles_degrees": {"Cl–Sc–Cl": [121], "Cl–Sc–N": [119]}, "centre's_charge_e": {"intrinsic": 1.39, "Bader": 2.05}, "dipole_moment_D": 0.43, "highest_filled_level_eV": -8.92, "orbital_gap_eV": 5.82, "zero_point_energy_kJ_per_mol": 41.1, "entropy_at_298_K_J_per_mol_K": 375, "strongest_harmonic_infrared_bands_[cm⁻¹,km/mol]": [[116, 35], [481, 203], [494, 275], [1456, 112], [2336, 2032]], "atoms_Å": "Sc 0.000 0.000 0.000; Cl 0.701 -2.166 -0.012; Cl 1.401 1.693 -0.597; O -4.069 0.912 1.170; C -2.975 0.668 0.856; N -1.843 0.415 0.532"}}, {"species": "ScCl2", "name": "scandium dichloride", "formula": "Cl2Sc", "spin": "doublet", "⟨S²⟩_in_ωB97M-V": 0.751, "starts_relaxed": {"by the learned potential": 8, "by DFT, until clearly higher": 3}, "in_PBE0-D3(BJ)": {"bonds_to_the_centre": [{"ligand": "Cl", "count": 2, "distances_Å": {"Sc–Cl": 2.284}, "bond_order": 0.89, "relaxed_force_constant_N_per_m": 189, "ligand's_intrinsic_charge_e": -0.49}], "angles_degrees": {"Cl–Sc–Cl": [135]}, "centre's_charge_e": {"intrinsic": 0.98, "Bader": 1.46}, "centre's_intrinsic_spin_population": 1.03, "dipole_moment_D": 3.52, "highest_filled_level_eV": -5.46, "orbital_gap_eV": 2.85, "zero_point_energy_kJ_per_mol": 5.2, "entropy_at_298_K_J_per_mol_K": 300, "strongest_harmonic_infrared_bands_[cm⁻¹,km/mol]": [[350, 75], [462, 177]], "atoms_Å": "Sc 0.000 0.000 0.000; Cl 2.242 -0.283 -0.335; Cl -1.872 -0.150 -1.300"}}, {"species": "NCO", "name": "the neutral radical of the isocyanato ligand", "formula": "CNO", "smiles": "[N]=C=O", "spin": "doublet", "⟨S²⟩_in_ωB97M-V": 0.764}], "run_times": ["search over shapes, conformers and spins, with the learned potential OrbMol-v2, 3 runs (3 to 6 atoms): 10 to 31 s each on 4 vCPUs (AMD EPYC).", "PBE0-D3(BJ) relaxations and vibrations, in the DFT code, 3 runs (3 to 6 atoms): 67 to 338 s each on 4 vCPUs (AMD EPYC, Intel Xeon).", "single points in four functionals, with PBE0's charges and bond orders, in the DFT code, 3 runs (3 to 6 atoms): 20 to 111 s each on 4 vCPUs (AMD EPYC).", "CCSD(T) in a triple-zeta basis, and MP2 in a quadruple-zeta one, in the DFT code (6 atoms): 42 s on 8 vCPUs (AMD EPYC).", "CCSD(T) in a triple-zeta basis, and MP2 in a quadruple-zeta one, in the DFT code, 2 runs (3 atoms): 20 to 61 s each on 4 vCPUs (AMD EPYC).", "PBE0-D3(BJ) single points of the two unrelaxed fragments, in the DFT code (3 atoms): 9 s on 4 vCPUs (AMD EPYC)."]}